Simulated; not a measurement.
{"formula": "CaIr2Ge2", "space_group": "I4/mmm", "property": "electron–phonon coupling and superconductivity", "method": {"name": "Harmonic phonons and their coupling to the electrons by linear response in r²SCAN, without spin–orbit coupling, and then the isotropic Eliashberg equations, with an assumed μ* of 0.13, the conventional value (arXiv:cond-mat/9604124), which we take at the phonons' root mean square energy", "program": "dft", "known_error": "In our tests on 39 superconductors it gave 0.3 to 5.5 times the measured transition temperature, and typically 1.3 times, on 20 its λ was typically 1.5 times the value inferred from experiment, and a few metals that hardly superconduct, or don't, got transitions of up to 12 K."}, "notes": ["The mesh of phonons stands for a supercell 12 Å wide. The electrons' smearing of 0.4 eV, with which the phonons were calculated, can hide a weak charge-density wave. For the sums over the Fermi surface, the phonons and their coupling were interpolated onto a much denser mesh.", "Spin–orbit coupling is left out, which may matter with Ir.", "A transition temperature of zero means that none was found down to 0.1 K."], "caution": "Some of these results are doubtful; see the notes after them.", "structure": {"cell": {"a": 4.16, "c": 10.355}, "sites": [["Ca", "2a", 0, 0, 0], ["Ir", "4d", 0, 0.5, 0.25], ["Ge", "4e", 0, 0, 0.375]], "relaxed_in": "r²SCAN", "starting_structure": "a calculated one from the Materials Project"}, "values": {"electron_phonon_coupling_lambda": 0.24, "lambda_by_the_element_that_moves": {"Ca": 0.03, "Ir": 0.13, "Ge": 0.08}, "three_lowest_branches_share_of_lambda_percent": 38, "most_strongly_coupled_share_of_the_zone_that_gives_half_of_lambda_percent": 42, "superconducting_temperature_K": 0.0, "superconducting_temperature_at_other_mu_star_K": {"0.10": 0, "0.16": 0}, "superconducting_temperature_anisotropic_K": 0.0, "sommerfeld_coefficient_with_phonon_enhancement_mJ_per_K2_per_mol_of_formula_units": 3.7, "states_of_both_spins_at_fermi_level_per_eV_per_atom": 0.25, "plasma_energy_eV": 4.3, "root_mean_square_fermi_speed_1e6_m_per_s": 0.72, "coupling_weighted_logarithmic_mean_phonon_energy_meV": 15, "coupling_weighted_root_mean_square_phonon_energy_meV": 19, "lambda_times_mean_square_phonon_energy_meV2": 86, "phonon_energy_below_which_half_of_lambda_lies_meV": 14, "highest_phonon_energy_meV": 38}, "ground_state": {"method": "r²SCAN", "program": "dft", "energy_above_hull_meV_per_atom": 0, "magnetic_order": "none"}, "notes_on_the_results": {"notes": ["With an eighth of the points on the mesh for the Fermi surface, λ comes out 3% higher. The full mesh's density of states is within 3% of the converged one. The phonons' own mesh wasn't refined. At q = (0.5, 0, 0.5) in the reciprocal axes of the cell that is given, where a distortion would double the primitive cell, the phonons are merely interpolated, so an instability there could be missed."]}, "run_times": {"this_property": ["r²SCAN single point, 2 runs (5 atoms): 5 s (128 k-points) and 10 s (972 k-points) on 4 vCPUs (AMD EPYC).", "r²SCAN relaxation (5 atoms, 512 k-points, 2 steps): 9 s on 4 vCPUs (AMD EPYC).", "r²SCAN DFPT electron–phonon coupling with its ground state, Boltzmann resistivity and Eliashberg equations (5 atoms, 432 k-points, 16-point q-mesh, 8,192-point fine k- and q-mesh): 31 min on 16 vCPUs (AMD EPYC).", "Together these used 8.3 vCPU-hours."]}}